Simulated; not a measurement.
{"series": "recombinative desorption, as the site changes (reaction: Cl* + H* → HCl(g); crystal: Si₀.₇₅Ge₀.₂₅; face: (001)-2×1; cover of the other sites: none; site's atoms: Ge and Ge; strain: that of growth on Si)", "what_changes": "the site", "about": "These values are gathered from the members' own records, and the series may have further members that aren't given here. A pair of members is compared in the methods that have both. The methods disagree on it if two put it in opposite orders, each by more than any stated margin, and it's otherwise too close to tell if one is within that margin. Signs are counted likewise. A percentage is null where the mean size is within the margin. Agreement between methods doesn't show that they're right.", "quantities": [{"quantity": "the barrier from the lowest earlier minimum on the surface to the saddle, in eV", "methods_and_checks": ["Plane-wave PAW DFT on slabs in the DFT code, with no zero-point terms. A learned potential proposed the structures, r²SCAN+rVV10 converged them, and any other method is a single point on those. This sort of step missed our check against measurements. Against 6 measured barriers to the desorption of H₂ from Si, Ge and diamond, and of HCl and HBr from Ge, with zero-point terms added and the lowest of our mechanisms for each, r²SCAN+rVV10 was off by 0.33 eV on average (15% of their mean size), and too high in 4. On the same structures the error was 0.34 eV (15%) in HSE06-D3(BJ), 0.43 eV (19%) in rev-vdW-DF2, 0.49 eV (21%) in RPBE. Of 8 differences over 0.3 eV between those cases, r²SCAN+rVV10 had the right sign in 8, and was off by 0.63 eV (39%) on average. Most of the references rest on desorption peaks with an assumed prefactor, and are uncertain by about 15%. The largest misses, on diamond, are each for one mechanism. RPBE has no dispersion term, so can put a state that dispersion binds, as it does a large adsorbed molecule, far too high. The methods' agreement is therefore also counted without it."], "members": [{"member": "at neighbouring atoms of two dimers in one row (Ge–Cl and Ge–H)", "note": "Its own record lists a doubt. Its saddle is very loose, or another motion's.", "r²SCAN+rVV10": 1.41, "HSE06-D3(BJ)": 1.33, "rev-vdW-DF2": 1.17, "RPBE": 1.13}, {"member": "at the two atoms of one dimer (Ge–Cl and Ge–H)", "r²SCAN+rVV10": 1.65, "HSE06-D3(BJ)": 1.66, "rev-vdW-DF2": 1.42, "RPBE": 1.45}], "agreement": {"margin": 0.03, "all methods but RPBE": {"on_each_member's_sign": {"agree": 2, "disagree": 0}, "on_each_pair's_order": {"agree": 1, "disagree": 0}}, "all methods": {"on_each_member's_sign": {"agree": 2, "disagree": 0}, "on_each_pair's_order": {"agree": 1, "disagree": 0}}, "HSE06-D3(BJ) against r²SCAN+rVV10": {"on_each_member's_sign": {"agree": 2, "disagree": 0}, "on_each_pair's_order": {"agree": 1, "disagree": 0}, "mean_difference": -0.035, "mean_absolute_difference_as_percent_of_the_mean_size": 2.9, "mean_absolute_difference_in_changes_between_members_as_percent_of_their_mean_size": 37.5}, "rev-vdW-DF2 against r²SCAN+rVV10": {"on_each_member's_sign": {"agree": 2, "disagree": 0}, "on_each_pair's_order": {"agree": 1, "disagree": 0}, "mean_difference": -0.235, "mean_absolute_difference_as_percent_of_the_mean_size": 15.4, "mean_absolute_difference_in_changes_between_members_as_percent_of_their_mean_size": 4.2}, "RPBE against r²SCAN+rVV10": {"on_each_member's_sign": {"agree": 2, "disagree": 0}, "on_each_pair's_order": {"agree": 1, "disagree": 0}, "mean_difference": -0.24, "mean_absolute_difference_as_percent_of_the_mean_size": 15.7, "mean_absolute_difference_in_changes_between_members_as_percent_of_their_mean_size": 33.3}}}, {"quantity": "the largest rise on the whole way from the reactants to the products, any desorption included, in eV", "methods_and_checks": ["Plane-wave PAW DFT on slabs in the DFT code, with no zero-point terms. A learned potential proposed the structures, r²SCAN+rVV10 converged them, and any other method is a single point on those. This sort of step missed our check against measurements. Against 6 measured barriers to the desorption of H₂ from Si, Ge and diamond, and of HCl and HBr from Ge, with zero-point terms added and the lowest of our mechanisms for each, r²SCAN+rVV10 was off by 0.33 eV on average (15% of their mean size), and too high in 4. On the same structures the error was 0.34 eV (15%) in HSE06-D3(BJ), 0.43 eV (19%) in rev-vdW-DF2, 0.49 eV (21%) in RPBE. Of 8 differences over 0.3 eV between those cases, r²SCAN+rVV10 had the right sign in 8, and was off by 0.63 eV (39%) on average. Most of the references rest on desorption peaks with an assumed prefactor, and are uncertain by about 15%. The largest misses, on diamond, are each for one mechanism. RPBE has no dispersion term, so can put a state that dispersion binds, as it does a large adsorbed molecule, far too high. The methods' agreement is therefore also counted without it."], "members": [{"member": "at neighbouring atoms of two dimers in one row (Ge–Cl and Ge–H)", "note": "Its own record lists a doubt.", "r²SCAN+rVV10": 1.74, "HSE06-D3(BJ)": 1.68, "rev-vdW-DF2": 1.45, "RPBE": 1.13}, {"member": "at the two atoms of one dimer (Ge–Cl and Ge–H)", "r²SCAN+rVV10": 1.94, "HSE06-D3(BJ)": 1.89, "rev-vdW-DF2": 1.61, "RPBE": 1.45}], "agreement": {"margin": 0.03, "all methods but RPBE": {"on_each_member's_sign": {"agree": 2, "disagree": 0}, "on_each_pair's_order": {"agree": 1, "disagree": 0}}, "all methods": {"on_each_member's_sign": {"agree": 2, "disagree": 0}, "on_each_pair's_order": {"agree": 1, "disagree": 0}}, "HSE06-D3(BJ) against r²SCAN+rVV10": {"on_each_member's_sign": {"agree": 2, "disagree": 0}, "on_each_pair's_order": {"agree": 1, "disagree": 0}, "mean_difference": -0.055, "mean_absolute_difference_as_percent_of_the_mean_size": 3.0, "mean_absolute_difference_in_changes_between_members_as_percent_of_their_mean_size": 5.0}, "rev-vdW-DF2 against r²SCAN+rVV10": {"on_each_member's_sign": {"agree": 2, "disagree": 0}, "on_each_pair's_order": {"agree": 1, "disagree": 0}, "mean_difference": -0.31, "mean_absolute_difference_as_percent_of_the_mean_size": 16.8, "mean_absolute_difference_in_changes_between_members_as_percent_of_their_mean_size": 20.0}, "RPBE against r²SCAN+rVV10": {"on_each_member's_sign": {"agree": 2, "disagree": 0}, "on_each_pair's_order": {"agree": 1, "disagree": 0}, "mean_difference": -0.55, "mean_absolute_difference_as_percent_of_the_mean_size": 29.9, "mean_absolute_difference_in_changes_between_members_as_percent_of_their_mean_size": 60.0}}}, {"quantity": "the reaction energy, in eV", "methods_and_checks": ["Plane-wave PAW DFT on slabs in the DFT code, with no zero-point terms. A learned potential proposed the structures, r²SCAN+rVV10 converged them, and any other method is a single point on those. This sort of step missed our check against measurements. Against 6 measured barriers to the desorption of H₂ from Si, Ge and diamond, and of HCl and HBr from Ge, with zero-point terms added and the lowest of our mechanisms for each, r²SCAN+rVV10 was off by 0.33 eV on average (15% of their mean size), and too high in 4. On the same structures the error was 0.34 eV (15%) in HSE06-D3(BJ), 0.43 eV (19%) in rev-vdW-DF2, 0.49 eV (21%) in RPBE. Of 8 differences over 0.3 eV between those cases, r²SCAN+rVV10 had the right sign in 8, and was off by 0.63 eV (39%) on average. Most of the references rest on desorption peaks with an assumed prefactor, and are uncertain by about 15%. The largest misses, on diamond, are each for one mechanism. RPBE has no dispersion term, so can put a state that dispersion binds, as it does a large adsorbed molecule, far too high. The methods' agreement is therefore also counted without it."], "members": [{"member": "at neighbouring atoms of two dimers in one row (Ge–Cl and Ge–H)", "note": "Its own record lists a doubt.", "r²SCAN+rVV10": 1.74, "HSE06-D3(BJ)": 1.68, "rev-vdW-DF2": 1.45, "RPBE": 1.1}, {"member": "at the two atoms of one dimer (Ge–Cl and Ge–H)", "r²SCAN+rVV10": 1.94, "HSE06-D3(BJ)": 1.89, "rev-vdW-DF2": 1.61, "RPBE": 1.28}], "agreement": {"margin": 0.03, "all methods but RPBE": {"on_each_member's_sign": {"agree": 2, "disagree": 0}, "on_each_pair's_order": {"agree": 1, "disagree": 0}}, "all methods": {"on_each_member's_sign": {"agree": 2, "disagree": 0}, "on_each_pair's_order": {"agree": 1, "disagree": 0}}, "HSE06-D3(BJ) against r²SCAN+rVV10": {"on_each_member's_sign": {"agree": 2, "disagree": 0}, "on_each_pair's_order": {"agree": 1, "disagree": 0}, "mean_difference": -0.055, "mean_absolute_difference_as_percent_of_the_mean_size": 3.0, "mean_absolute_difference_in_changes_between_members_as_percent_of_their_mean_size": 5.0}, "rev-vdW-DF2 against r²SCAN+rVV10": {"on_each_member's_sign": {"agree": 2, "disagree": 0}, "on_each_pair's_order": {"agree": 1, "disagree": 0}, "mean_difference": -0.31, "mean_absolute_difference_as_percent_of_the_mean_size": 16.8, "mean_absolute_difference_in_changes_between_members_as_percent_of_their_mean_size": 20.0}, "RPBE against r²SCAN+rVV10": {"on_each_member's_sign": {"agree": 2, "disagree": 0}, "on_each_pair's_order": {"agree": 1, "disagree": 0}, "mean_difference": -0.65, "mean_absolute_difference_as_percent_of_the_mean_size": 35.3, "mean_absolute_difference_in_changes_between_members_as_percent_of_their_mean_size": 10.0}}}]}